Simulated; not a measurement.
{"formula": "BaYCuFeO5", "space_group": "P4mm", "property": "refractive index and optical absorption", "method": {"name": "r²SCAN+U by independent particles, moved to HSE06's gap, without excitons, local fields, phonons or spin–orbit coupling", "program": "dft", "known_error": "We have no test on magnets, and in our tests on 54 other crystals with direct gaps over 1.2 eV, it missed the refractive index measured below the gap by 3% on average."}, "notes": ["HSE06 can hold up moments and open a false gap in a compound that is really a metal, as many with one d electron or a mixed valence are.", "The onsets share the error of HSE06's gap. In our tests on 44 magnetic insulators of 3d metals, HSE06 missed the measured gap, mostly an edge of absorption, by 0.7 eV on average, and was usually too wide.", "The remaining notes are on the crystal's structure and ground state.", "r²SCAN+U can choose the wrong magnetic order, or give one to a crystal that really has none."], "caution": "Some of these results are doubtful; see the notes after them.", "structure": {"cell": {"a": 3.859, "c": 7.781}, "sites": [["Ba", "1a", 0, 0, 0], ["Y", "1a", 0, 0, 0.4673], ["Cu", "1b", 0.5, 0.5, 0.2576], ["Fe", "1b", 0.5, 0.5, 0.711], ["O", "1b", 0.5, 0.5, 0.9489], ["O", "2c", 0.5, 0, 0.2803], ["O", "2c", 0.5, 0, 0.6439]], "relaxed_in": "r²SCAN+U (U = 2.5 eV on Fe)", "starting_structure": "a calculated one from the Materials Project"}, "values": {"refractive_index_at_long_wavelengths": 2.18, "electronic_permittivity": 4.77, "refractive_index_at_589_nm": 2.31, "refractive_index_at_589_nm_by_polarisation": {"across c": 2.42, "along c": 2.07}, "birefringence_at_long_wavelengths": 0.243, "birefringence_at_589_nm": 0.354, "abbe_number": 10, "onset_of_direct_absorption_at_1_per_μm_eV": 3.32, "onset_above_band_gap_eV": 0.6, "onset_of_direct_absorption_at_10_per_μm_eV": 3.35, "direct_absorption_at_589_nm_per_μm": 0, "efficiency_of_an_ideal_solar_cell_0.5_μm_thick_by_direct_absorption_percent": 1.7}, "ground_state": {"method": "r²SCAN+U", "program": "dft", "energy_above_hull_meV_per_atom": 0, "magnetic_order": "antiferromagnetic"}, "notes_on_the_results": {"notes": ["Every transition is moved up by 2.05 eV, which makes the least direct gap 3.32 eV, as in HSE06. The band gap in HSE06 is 2.72 eV, and without phonons nothing is absorbed between the two.", "The transition across r²SCAN+U's least direct gap is forbidden or nearly so: its Kane energy 2|p|²/m is under 0.01 eV. No transition at that point up to 3.0 eV higher has a mean Kane energy of 1 eV. But absorption is strong just above that gap, so the transition across the least direct gap doesn't describe the edge.", "Up to 10 eV, the mean ε₂, smoothed, has peaks of 8.4 at 3.5 eV, 3.9 at 5.4 eV and 3.6 at 6.5 eV.", "Sunlight (AM1.5G) offers 3.8 mA/cm² above the band gap of 2.72 eV, of which a film 500 nm thick on a mirror, with no reflection at its front, absorbs 0.8. With only the radiative loss of a perfect absorber with that gap, a film's efficiency would be 1.7%. That counts only direct absorption. With so indirect a gap a real film also absorbs with a phonon's help, as silicon does, and could be far more efficient. That is as uncertain as the absorption near the edge.", "The shift exceeds the gap that it corrects, so the strength of the absorption near the edge is uncertain. Where that absorption is strong, the index is uncertain too, even at long wavelengths. In a magnet one shift for all transitions is crude, and those within an ion's own shell, which colour many such crystals, are missing.", "The remaining notes are on the crystal's structure and ground state.", "The crystal has moments on Cu, which has no U, and in our tests on such compounds the gap in r²SCAN+U was typically a third of HSE06's."]}, "run_times": {"this_property": ["HSE06 single point with band energies (18 atoms, 32 k-points, bands at 2 k-points, spin-polarised): 12 min on 16 vCPUs (Intel Xeon).", "r²SCAN+U single point with independent-particle optics, 2 runs (18 atoms, 200 k-points, spin-polarised): 26 s (1 k-point for the optics, 54 empty bands) and 17 min (82 empty bands) on 16 vCPUs (Intel Xeon).", "Together these used 7.9 vCPU-hours."]}}